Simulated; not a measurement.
{"formula": "La6InAl", "space_group": "P4/mmm", "property": "orbital make-up of the electronic states", "method": {"name": "r²SCAN, with Löwdin's projections of the states", "program": "our DFT code", "known_error": "In our tests on 61 crystals, our DFT code and VASP agreed within 0.05 eV on a centre and 1 point on a share nine times in ten, but another choice of orbitals often changes a share by 10 to 60% of itself, and typically moves a centre by 0.1 eV, or by 0.3 for an early metal's d and 0.7 for a metal's p."}, "notes": ["Our DFT code projects the states on free atoms' orbitals, made orthogonal by Löwdin's method, and our own script averages over energy, so counts and shares are approximate.", "A shell's centre is the mean energy of the middle 80% of its filled states, over all its element's atoms, and its marks are the means around their 10% and 90% points. Its count includes its share of the bonds, so a formally empty shell has one too.", "Energies are from the Fermi level, and states are counted down to −12 eV, or −17 for La 5d, In 5s, In 5p and Al 3p. A shell may have gaps between its marks, so its centre is a mean and needn't be a level. Weight in a distant band can pull a mark far out, and the centre too.", "Densities of states are of both spins, and are converged to about 5%, except beside narrow peaks and in dips. Those at the Fermi level are averaged over about 0.1 eV, so beside a steep edge they take in its tail.", "The rest of the states lies in shells that aren't named, such as most elements' outer s, or in no orbital, as between the atoms. Most metals' empty p shells aren't projected on, so their neighbours' counts and shares take in part of that weight.", "The d shell of La is wide enough to take in part of the neighbours' states, so its weight in the filled states and at the Fermi level can be too high.", "The f shell of La is empty in the free atom, so its count is mixed in from other states, and its weight in the filled states and at the Fermi level depends much on the projection.", "These states are calculated without spin–orbit coupling, which would split In 5p."], "caution": "The crystal's structure or ground state is in some doubt; see the notes after the results.", "values": {"filled_shells": {"La 5d": {"electrons_per_atom": 2.3, "centre_eV": -1.06, "lower_mark_eV": -3.3, "upper_mark_eV": -0.2}, "La 4f": {"electrons_per_atom": 0.1, "centre_eV": -0.76, "lower_mark_eV": -2.1, "upper_mark_eV": -0.1}, "In 5s": {"electrons_per_atom": 1.2, "centre_eV": -5.2, "lower_mark_eV": -5.6, "upper_mark_eV": -4.3}, "In 5p": {"electrons_per_atom": 2.1, "centre_eV": -1.21, "lower_mark_eV": -2.0, "upper_mark_eV": -0.4}, "Al 3p": {"electrons_per_atom": 2.1, "centre_eV": -1.18, "lower_mark_eV": -2.0, "upper_mark_eV": -0.4}}, "states_at_the_fermi_level_per_eV_per_atom": 1.34, "mean_states_per_eV_per_atom_in_ranges_from_the_fermi_level": {"−1.5 to 0 eV": 1.28, "−0.3 to 0 eV": 1.07, "0 to 0.3 eV": 1.31, "0 to 1.5 eV": 1.4}, "shares_at_the_fermi_level_percent": {"La 5d": 73, "La 4f": 8, "Al 3p": 7, "In 5p": 7, "the rest": 6}, "states_at_the_fermi_level_per_eV_per_atom_of_its_element": {"La 5d": 1.3, "La 4f": 0.14, "In 5s": 0.01, "In 5p": 0.7, "Al 3p": 0.72}}, "structure": {"cell": {"a": 5.036, "c": 10.059}, "sites": [["La", "1a", 0, 0, 0], ["La", "1b", 0, 0, 0.5], ["La", "4i", 0, 0.5, 0.2556], ["In", "1c", 0.5, 0.5, 0], ["Al", "1d", 0.5, 0.5, 0.5]], "relaxed_in": "r²SCAN", "starting_structure": "a calculated one from the Alexandria database"}, "ground_state": {"method": "r²SCAN", "program": "our DFT code", "energy_above_hull_meV_per_atom": 23, "magnetic_order": "ferromagnetic", "kind_of_order_is_decided_in_this_method": false}, "notes_on_the_results": {"notes": ["Within 1.5 eV of the Fermi level the density of states, per eV and atom and averaged over about 0.1 eV, is highest (2.14) at +1.15 eV. Within 1.5 eV of the Fermi level it is lowest (0.87) at −0.30 eV.", "The remaining notes are on the crystal's structure and ground state.", "The magnetic order is undecided, since the lowest states are too close to rank with confidence. DFT often gives a metal weak moments that the real one lacks, so this one's may not be real."]}, "run_times": {"this_property": ["Our DFT code, r²SCAN single point with density of states (8 atoms, 196 k-points, 1,183-point k-mesh for the density of states, spin-polarised): 45 s on 16 vCPUs (AMD EPYC)."]}}